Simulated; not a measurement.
{"formula": "PdPt2Te2", "space_group": "P-1", "property": "electric field gradients and quadrupole couplings", "method": {"name": "r²SCAN", "program": "our DFT code", "known_error": "These runs use's own PAW data, which differ from the ground state's."}, "notes": ["The gradients are for atoms at rest. Vzz is the tensor's principal value of largest size. A coupling is the size of eQVzz/h, for the isotope's tabulated quadrupole moment Q (Stone, IAEA, INDC(NDS)-0833, 2021). A site's number counts its element's sites in the structure's order.", "Spin–orbit coupling is left out, which can move the gradients at and beside Pt and Te. In our tests it moved some heavy elements' by next to nothing, and Bi's in Bi₂Se₃ by over half."], "caution": "Some of these results are doubtful; see the notes after them.", "structure": {"cell": {"a": 5.527, "b": 6.719, "c": 6.821, "alpha": 118.52, "beta": 103.34, "gamma": 101.74}, "sites": [["Pd", "2i", 0.2457, 0.0247, 0.4792], ["Pt", "2i", 0.1405, 0.4714, 0.7282], ["Pt", "2i", 0.381, 0.2764, 0.264], ["Te", "2i", 0.1421, 0.8885, 0.7824], ["Te", "2i", 0.3167, 0.6111, 0.195]], "relaxed_in": "r²SCAN", "starting_structure": "a calculated one from the Alexandria database"}, "values": {"sites": {"Pd": {"Vzz_1e21_V_per_m2": 3.64, "asymmetry": 0.71, "isotope": "105Pd", "quadrupole_coupling_size_MHz": 58.0, "highest_NQR_line_MHz": 16.1}, "Pt1": {"Vzz_1e21_V_per_m2": -8.26, "asymmetry": 0.61, "Vzz_axis": "at 40° to its shortest bond (to Te)"}, "Pt2": {"Vzz_1e21_V_per_m2": 12.7, "asymmetry": 0.61, "Vzz_axis": "at 39° to its shortest bond (to Te)"}, "Te1": {"Vzz_1e21_V_per_m2": 1.97, "asymmetry": 0.55}, "Te2": {"Vzz_1e21_V_per_m2": 8.15, "asymmetry": 0.5}}}, "ground_state": {"method": "r²SCAN", "program": "our DFT code", "energy_above_hull_meV_per_atom": 118, "magnetic_order": "none"}, "notes_on_the_results": {"notes": ["By Löwdin's projections in our DFT code, Pt1's d orbitals hold 9.10 electrons, and dxy + dx²−y² − (dxz + dyz)/2 − dz² is +0.02, with z along the axis of Vzz; Pt2's d orbitals hold 9.10 electrons, and dxy + dx²−y² − (dxz + dyz)/2 − dz² is −0.01, with z along the axis of Vzz. These counts move charge from anions to cations, so they compare only between sites with like neighbours, and to about 0.03 electron. A positive imbalance makes Vzz more positive, but uneven p orbitals, which aren't counted, often outweigh it.", "The gradient at Pd, Pt1 and Pt2 is what is left of large parts that cancel. In our repeats of gradients over 0.3 × 10²¹ V/m² that passed our other checks, our DFT code's and VASP's sizes differed by over a quarter at 3 of 36 sites of Pd.", "At Pd, Te1 and Te2, a coarser mesh of k-points may change the gradient by up to a quarter, or by 0.04 × 10²¹ V/m² where it is small.", "We haven't compared a gradient at Pt1 and Pt2 with measurement, so the known error doesn't cover it."]}, "run_times": {"this_property": ["Our DFT code, r²SCAN single point with electric field gradients (10 atoms, 2,160 k-points): 2.1 min on 16 vCPUs (Intel Xeon).", "Our DFT code, r²SCAN single point with electric field gradients on a coarser k-mesh as a check (10 atoms, 1,008 k-points): 1.8 min on 16 vCPUs (Intel Xeon).", "Our DFT code, r²SCAN single point (10 atoms, 490 k-points): 47 s on 16 vCPUs (Intel Xeon).", "Together these used 74 vCPU-minutes."]}}